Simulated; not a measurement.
{"formula": "C8H6BrN", "space_group": "P-1", "property": "spin–orbit splittings at the band edges", "method": {"name": "r²SCAN with spin–orbit coupling", "program": "dft", "known_error": "In our tests on 11 semiconductors with no atom heavier than tellurium, r²SCAN's split-off energies were typically 5% under the measured ones (in Carrier and Wei, arXiv:cond-mat/0403409), while its gaps are usually too narrow, and its spin splittings have had only one test against measurement (Sakano et al., arXiv:1205.3005)."}, "notes": ["The bands, and so the gap, were made self-consistent with spin–orbit coupling, with no atom moved.", "The crystal has an inversion, which with time reversal keeps every level twofold, so no band's spins are split.", "Coordinates of k are in the reciprocal axes of the conventional cell.", "The remaining notes are on the crystal's structure and ground state.", "In a crystal of molecules, the gap in r²SCAN+rVV10 was typically 35 to 45% narrower than by G₀W₀ in our tests."], "caution": "The crystal's structure or ground state is in some doubt; see the notes after the results.", "structure": {"cell": {"a": 7.144, "b": 7.736, "c": 8.005, "alpha": 74.05, "beta": 62.63, "gamma": 96.87}, "sites": [["C", "2i", 0.1132, 0.2617, 0.4567], ["C", "2i", 0.1564, 0.2529, 0.1297], ["C", "2i", 0.1732, 0.358, 0.2418], ["C", "2i", 0.2108, 0.3399, 0.9316], ["C", "2i", 0.2452, 0.5537, 0.1507], ["C", "2i", 0.2827, 0.5364, 0.8397], ["C", "2i", 0.2977, 0.6416, 0.9527], ["C", "2i", 0.3385, 0.6234, 0.636], ["H", "2i", -0.0627, 0.1865, 0.5505], ["H", "2i", 0.1014, 0.1009, 0.1985], ["H", "2i", 0.1483, 0.3621, 0.5183], ["H", "2i", 0.2038, 0.1588, 0.4673], ["H", "2i", 0.2003, 0.2584, 0.8442], ["H", "2i", 0.2633, 0.6368, 0.2343], ["N", "2i", 0.3837, 0.6891, 0.469], ["Br", "2i", 0.3931, 0.9066, 0.8313]], "relaxed_in": "r²SCAN+rVV10", "starting_structure": "a measured one from the Crystallography Open Database"}, "values": {"r²SCAN_gap_without_the_coupling_eV": 3.65, "r²SCAN_gap_with_the_coupling_eV": 3.64, "valence_top_at": "zone-boundary point k = (0, 0, 0.5)", "conduction_bottom_at": "near k = (0.08, −0.08, 0.04)", "valence_spin_splitting_meV": 0, "valence_spin_splitting_coefficient_α_eV_Å": 0, "conduction_spin_splitting_meV": 0, "conduction_spin_splitting_coefficient_α_eV_Å": 0}, "ground_state": {"method": "r²SCAN+rVV10", "program": "dft", "energy_above_hull_meV_per_atom": 311, "magnetic_order": "none"}, "notes_on_the_results": {"notes": ["Without the coupling, neither edge is a threefold level that lies clear of the other bands, so no split-off energy is given.", "The remaining notes are on the crystal's structure and ground state.", "The crystal's relaxation moved far from the starting structure.", "Its volume ends 8% smaller than in the measured structure from which it began. The calculation leaves out thermal and zero-point expansion."]}, "run_times": {"this_property": ["r²SCAN single point, 2 runs (32 atoms): 5 s (36 k-points) and 8 s (140 k-points) on 16 vCPUs (AMD EPYC).", "r²SCAN single point with band energies, 3 runs (32 atoms, 36 k-points): from 6 s (bands at 44 k-points) to 9 s (bands at 125 k-points) on 16 vCPUs (AMD EPYC), summing to 21 s.", "r²SCAN+SOC single point with band energies (32 atoms, 36 k-points, with a search for the band edges over many further k-points): 18 s on 16 vCPUs (AMD EPYC).", "Together these used 14 vCPU-minutes."]}}